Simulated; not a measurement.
{"formula": "KAsO2", "space_group": "Pbcm", "property": "Bader charges", "method": {"name": "r²SCAN, with Bader's analysis of the density", "program": "our DFT code", "known_error": "In our tests on over 100 crystals, our DFT code's and VASP's mean charges of an element differed by 0.01 e in the median, and by about 0.3 e at most, in perchlorates, where our DFT code's match a calculation with all the electrons."}, "notes": ["A Bader charge is not an oxidation state: in a salt it's usually smaller, and in an alloy it also counts how the atoms share the space.", "Our own script averages the atoms' charges, and gives any maximum of the density on a bond between two like atoms of a non-metal or metalloid to those atoms.", "The remaining notes are on the crystal's structure and ground state.", "The gap in r²SCAN is typically 20 to 30% too narrow, by our tests."], "values": {"mean_charges_e": {"K": 0.86, "As": 1.67, "O": -1.27}, "mean_basin_volumes_Å3": {"K": 19.2, "As": 19.8, "O": 16.5}}, "structure": {"cell": {"a": 7.189, "b": 7.434, "c": 5.393}, "sites": [["K", "4d", 0.1351, 0.0947, 0.25], ["As", "4d", 0.3535, 0.6245, 0.25], ["O", "4c", 0.765, 0.25, 0], ["O", "4d", 0.2133, 0.4423, 0.25]], "relaxed_in": "r²SCAN", "starting_structure": "a measured one from the Crystallography Open Database"}, "ground_state": {"method": "r²SCAN", "program": "our DFT code", "energy_above_hull_meV_per_atom": 0, "magnetic_order": "none"}, "run_times": {"this_property": ["Our DFT code, r²SCAN single point with Bader charges (16 atoms, 144 k-points): 20 s on 4 vCPUs (AMD EPYC)."]}}